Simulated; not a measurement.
{"formula": "NaMgGaF6", "space_group": "P-31c", "property": "orbital make-up of the electronic states", "method": {"name": "r²SCAN, with Löwdin's projections of the states", "program": "our DFT code", "known_error": "In our tests on 61 crystals, our DFT code and VASP agreed within 0.05 eV on a centre and 1 point on a share nine times in ten, but another choice of orbitals often changes a share by 10 to 60% of itself, and typically moves a centre by 0.1 eV, or by 0.3 for an early metal's d and 0.7 for a metal's p."}, "notes": ["Our DFT code projects the states on free atoms' orbitals, made orthogonal by Löwdin's method, and our own script averages over energy, so counts and shares are approximate.", "A shell's centre is the mean energy of the middle 80% of its filled states, over all its element's atoms, and its marks are the means around their 10% and 90% points. Its count includes its share of the bonds, so a formally empty shell has one too.", "What a shell has below the lowest energy that is counted, as in the 2s bands of N, O and F, is left out, so its count can be short.", "Energies are from the valence-band top, and states are counted down to −12 eV, or −17 for Ga 4s. A shell may have gaps between its marks, so its centre is a mean and needn't be a level. Weight in a distant band can pull a mark far out, and the centre too.", "The shares of the highest filled and the lowest empty state are means over any states that are degenerate with them. Those within 0.3 eV can differ, since a flatter band nearby can outweigh that state.", "The remaining notes are on the crystal's structure and ground state.", "The gap of a halide in r²SCAN is typically 25 to 35% too narrow, by our tests."], "caution": "Some of these results are doubtful; see the notes after them.", "structure": {"cell": {"a": 5.147, "c": 9.639}, "sites": [["Na", "2b", 0, 0, 0], ["Mg", "2c", "1/3", "2/3", 0.25], ["Ga", "2d", "2/3", "1/3", 0.25], ["F", "12i", 0.0133, 0.3712, 0.6422]], "relaxed_in": "r²SCAN", "starting_structure": "a calculated one from the Alexandria database"}, "values": {"filled_shells": {"Ga 4s": {"electrons_per_atom": 0.4, "centre_eV": -4.38, "lower_mark_eV": -4.4, "upper_mark_eV": -4.4}, "Ga 4p": {"electrons_per_atom": 0.5, "centre_eV": -2.58, "lower_mark_eV": -2.8, "upper_mark_eV": -1.7}, "F 2p": {"electrons_per_atom": 5.7, "centre_eV": -1.16, "lower_mark_eV": -3.0, "upper_mark_eV": -0.2}}, "shares_within_0.3_eV_of_the_valence_band_top_percent": {"F 2p": 99, "the rest": 1}, "shares_within_0.3_eV_of_the_conduction_band_bottom_percent": {"Ga 4s": 25, "F 2p": 8, "Ga 4p": 1, "the rest": 66}, "shares_of_the_highest_filled_state_percent": {"F 2p": 99, "the rest": 1}, "shares_of_the_lowest_empty_state_percent": {"Ga 4s": 23, "F 2p": 6, "the rest": 70}}, "ground_state": {"method": "r²SCAN", "program": "our DFT code", "energy_above_hull_meV_per_atom": 4, "magnetic_order": "none"}, "notes_on_the_results": {"notes": ["The rest of the states lies in shells that aren't named, such as most elements' outer s, or in no orbital, as between the atoms. At the conduction-band bottom it is so large that the named shells are a poor description. Most metals' empty p shells aren't projected on, so their neighbours' counts and shares take in part of that weight."]}, "run_times": {"this_property": ["Our DFT code, r²SCAN single point with density of states (18 atoms, 108 k-points, 1,014-point k-mesh for the density of states): 9 s on 16 vCPUs (AMD EPYC)."]}}